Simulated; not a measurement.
{"formula": "LiMg2RuH7", "space_group": "P6_3/mmc", "property": "elastic stiffness", "method": {"name": "r²SCAN, from the stresses under strains of about 1% with the atoms relaxed, at 0 K", "program": "dft", "known_error": "In our tests of r²SCAN on semiconductors and insulators without moments, the bulk modulus was typically 6% from the measured one (167 crystals), and the shear modulus 4%, mostly too high (57)."}, "notes": ["The constants are the independent ones, in Voigt's notation, with x along a and y in the plane of a and b.", "The first three moduli are a polycrystal's, as Hill's means of Reuss's and Voigt's bounds, and they give the sound speeds and the Debye temperature. The hydrostatic bulk modulus is a single crystal's, in the limit of zero pressure. The minimum conductivity is Cahill's estimate of what vibrations alone would carry in the same solid fully disordered, at high temperature, and isn't the crystal's.", "An elastically stable crystal can still have unstable vibrations.", "The remaining notes are on the crystal's structure and ground state.", "The gap in r²SCAN is typically 20 to 30% too narrow, by our tests."], "structure": {"cell": {"a": 4.676, "c": 10.605}, "sites": [["Li", "2b", 0, 0, 0.25], ["Mg", "4f", "1/3", "2/3", 0.0755], ["Ru", "2a", 0, 0, 0], ["H", "2c", "1/3", "2/3", 0.25], ["H", "12k", 0.1658, 0.3316, 0.5951]], "relaxed_in": "r²SCAN", "starting_structure": "a measured one, of the deuterated compound, from the Crystallography Open Database"}, "values": {"bulk_modulus_GPa": 58.4, "shear_modulus_GPa": 41.4, "young_modulus_GPa": 101, "poisson_ratio": 0.21, "elastically_stable": true, "elastic_constants_GPa": {"C11": 125, "C12": 26.1, "C13": 29.7, "C33": 105, "C44": 35.2}, "density_g_per_cm3": 2.71, "hydrostatic_bulk_modulus_GPa": 58.3, "bulk_modulus_bounds_GPa": [58.3, 58.5], "shear_modulus_bounds_GPa": [40.9, 42.0], "universal_anisotropy_index": 0.13, "bulk_over_shear_modulus": 1.41, "young_moduli_along_x_y_z_GPa": [114, 114, 93.7], "linear_compressibilities_along_x_y_z_per_TPa": [5.35, 5.35, 6.48], "longitudinal_sound_speed_km_per_s": 6.48, "transverse_sound_speed_km_per_s": 3.91, "mean_sound_speed_km_per_s": 4.33, "debye_temperature_K": 616, "minimum_lattice_thermal_conductivity_W_per_m_K": 1.8}, "ground_state": {"method": "r²SCAN", "program": "dft", "energy_above_hull_meV_per_atom": 0, "magnetic_order": "none"}, "run_times": {"this_property": ["r²SCAN relaxation in a fixed cell for the elastic constants, 5 runs (22 atoms, 108 k-points): from 4 s (1 step) to 13 s (5 steps) on 16 vCPUs (AMD EPYC), summing to 52 s."]}}